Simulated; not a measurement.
{"formula": "La2Ni3CuGe4", "space_group": "P-4m2", "property": "optical response and colour of a metal", "method": {"name": "r²SCAN", "program": "dft", "known_error": "In our tests on 21 metals, its reflectance near 633 nm missed the measured one by 4 percentage points in the median, but by 19 to 28 in copper, TiN and AuAl₂, and in an earlier test by 38 in VN."}, "notes": ["The spectrum is that of independent particles, without local fields or spin–orbit coupling. The free electrons' damping isn't calculated, but taken as 0.1 eV. The transitions between bands are smeared by 0.1 eV, and their lifetimes, which would smooth peaks and dips, are left out.", "A reflectance is a flat surface's at normal incidence, and the colour is that of its mirror reflection in daylight. They and ε are means over polarisations. The film is free-standing and has that mean ε, and the sunlight is AM1.5G. The sphere is far smaller than the wavelength, and a value for a range is a mean over photon energy.", "r²SCAN misplaces the f levels of La, so the transitions from or to them are unreliable.", "The lowest plasmon is taken as the first energy at which ε₁ rises through zero with an ε₂ under 2, or under 5 if that zero is sharp. The strongest peak of energy loss can lie far higher. Over 8 eV ε₁ often grazes zero, so the plasmon can be many eV wide, and another zero could have counted. Its energy hasn't been tested against measurement."], "structure": {"cell": {"a": 4.208, "c": 9.763}, "sites": [["La", "2g", 0, 0.5, 0.2497], ["Ni", "1a", 0, 0, 0], ["Ni", "2g", 0, 0.5, 0.6195], ["Cu", "1b", 0.5, 0.5, 0], ["Ge", "1c", 0.5, 0.5, 0.5], ["Ge", "1d", 0, 0, 0.5], ["Ge", "2g", 0, 0.5, 0.8694]], "relaxed_in": "r²SCAN", "starting_structure": "a calculated one from the Alexandria database"}, "values": {"unscreened_plasma_energy_of_free_electrons_eV": 4.59, "least_unscreened_plasma_energy_over_polarisations_eV": 3.68, "polarisation_of_plasmon_and_onset": "across c", "lowest_plasmon_eV": 15.19, "interband_onset_eV": null, "reflectance_percent": {"450 nm": 39, "550 nm": 44, "633 nm": 43, "650 nm": 45}, "permittivity_at_633_nm": {"ε1": 0.29, "ε2": 11}, "interband_ε2": {"0.5 eV": 53, "0.75 eV": 38, "1 eV": 25, "1.25 eV": 18, "1.5 eV": 15, "2 eV": 11, "3 eV": 11, "5 eV": 9.6}, "colour_CIELAB": {"L*": 72, "a*": -2, "b*": 4, "C*": 4}, "sunlight_absorbed_by_an_opaque_piece_percent": 44, "daylight_through_a_10_nm_film_percent": 36, "width_of_hyperbolic_range_eV": 0.0, "absorption_of_a_small_sphere_in_water_um2_per_um3": {"400 to 700 nm": 19, "700 to 1350 nm": 7.9}, "mean_interband_ε2_from_800_to_2500_nm": 28}, "ground_state": {"method": "r²SCAN", "program": "dft", "energy_above_hull_meV_per_atom": 5, "magnetic_order": "none"}, "notes_on_the_results": {"notes": ["The free electrons' plasma energy is 4.59 eV (5.0 across c and 3.7 along c). The plasmon is given for light polarised across c, where the crystal conducts best. That polarisation's ε₁ first rises through zero at 1.95 eV, but with an ε₂ of 12 that is too damped to count as a plasmon. The lowest zero that is sharp, or has little loss, is the plasmon at 15.19 eV.", "Up to 8 eV, the mean ε₂ of the transitions between bands has a local peak of 13 at 4.2 eV. For light polarised across c, the ε₂ of the transitions between bands is already over 1 at 0.3 eV, the lowest energy that is looked at, so no onset is given. A clear window, in which it stays under 1 just above the plasmon, is looked for only where the plasmon lies under 5 eV.", "At 633 nm, depending on the polarisation, it reflects 45% across c and 38% along c, a contrast of 7 points.", "The absorption of a small sphere of it in water has no strong, clear peak between 0.5 and 5 eV, but rises to 52 μm² per μm³ by 5 eV. The sphere's plasmon needs ε₁ near −3.5 and a small ε₂.", "From 4.43 eV to 5.11 eV, ε₁ is negative for one polarisation and positive for another, and that is the widest of several such stretches. But to count as hyperbolic it has to be larger in size than ε₂ in both, and no such range is 0.05 eV wide. Within that stretch it comes nearest at 4.96 eV, where ε is −2.1 + 10i across c and 0.66 + 9.0i along c."]}, "run_times": {"this_property": ["r²SCAN single point with independent-particle optics (10 atoms, 384 k-points, 192-point k-mesh for the optics, 169 bands, k·p interpolation between the k-points): 2.5 min on 4 vCPUs (AMD EPYC)."]}}